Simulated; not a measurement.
{"formula": "YNiP2", "space_group": "P4/nmm", "property": "Bader charges", "method": {"name": "r²SCAN, with Bader's analysis of the density", "program": "our DFT code", "known_error": "In our tests on over 100 crystals, our DFT code's and VASP's mean charges of an element differed by 0.01 e in the median, and by about 0.3 e at most, in perchlorates, where our DFT code's match a calculation with all the electrons."}, "notes": ["Sites are numbered by element in the order of the structure's list, and are given only where an element's atoms differ by 0.05 e or more.", "A Bader charge is not an oxidation state: in a salt it's usually smaller, and in an alloy it also counts how the atoms share the space.", "Our own script averages the atoms' charges, and gives any maximum of the density on a bond between two like atoms of a non-metal or metalloid to those atoms.", "Electrons between the atoms, as in an electride, count as an atom's unless the density has a maximum there."], "caution": "The crystal's structure or ground state is in some doubt; see the notes after the results.", "structure": {"origin_choice": 2, "cell": {"a": 3.729, "c": 9.454}, "sites": [["Y", "2c", 0.25, 0.25, 0.2671], ["Ni", "2a", 0.75, 0.25, 0], ["P", "2b", 0.75, 0.25, 0.5], ["P", "2c", 0.25, 0.25, 0.868]], "relaxed_in": "r²SCAN", "starting_structure": "a calculated one from the Alexandria database"}, "values": {"mean_charges_e": {"Y": 1.75, "Ni": 0.03, "P": -0.89}, "charges_of_unlike_sites_e": {"P1": -0.75, "P2": -1.03}, "mean_basin_volumes_Å3": {"Y": 14.3, "Ni": 11.2, "P": 20.1}}, "ground_state": {"method": "r²SCAN", "program": "our DFT code", "energy_above_hull_meV_per_atom": 111, "magnetic_order": "none"}, "notes_on_the_results": {"notes": ["The remaining notes are on the crystal's structure and ground state.", "Another structure of this formula, one from Alexandria in space group I-4m2, lies 77 meV per atom below the crystal."]}, "run_times": {"this_property": ["Our DFT code, r²SCAN single point with Bader charges (8 atoms, 726 k-points): 28 s on 4 vCPUs (Intel Xeon)."]}}